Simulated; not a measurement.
{"formula": "La3Pd2B2N3", "space_group": "I4/mmm", "property": "optical response and colour of a metal", "method": {"name": "r²SCAN", "program": "dft", "known_error": "In our tests on 21 metals, its reflectance near 633 nm missed the measured one by 4 percentage points in the median, but by 19 to 28 in copper, TiN and AuAl₂, and in an earlier test by 38 in VN."}, "notes": ["The spectrum is that of independent particles, without local fields or spin–orbit coupling. The free electrons' damping isn't calculated, but taken as 0.1 eV. The transitions between bands are smeared by 0.1 eV, and their lifetimes, which would smooth peaks and dips, are left out.", "A reflectance is a flat surface's at normal incidence, and the colour is that of its mirror reflection in daylight. They and ε are means over polarisations. The film is free-standing and has that mean ε, and the sunlight is AM1.5G. The sphere is far smaller than the wavelength, and a value for a range is a mean over photon energy. The dip is the lowest clear local minimum from 390 to 750 nm, and its place is only rough.", "r²SCAN misplaces the f levels of La, so the transitions from or to them are unreliable.", "The lowest plasmon is taken as the first energy at which ε₁ rises through zero with an ε₂ under 2, or under 5 if that zero is sharp. The strongest peak of energy loss can lie far higher. Over 8 eV ε₁ often grazes zero, so the plasmon can be many eV wide, and another zero could have counted. Its energy hasn't been tested against measurement."], "values": {"unscreened_plasma_energy_of_free_electrons_eV": 4.03, "least_unscreened_plasma_energy_over_polarisations_eV": 3.14, "polarisation_of_plasmon_and_onset": "across c", "lowest_plasmon_eV": 11.3, "interband_onset_eV": null, "reflectance_percent": {"450 nm": 26, "550 nm": 21, "633 nm": 25, "650 nm": 27}, "permittivity_at_633_nm": {"ε1": 1.6, "ε2": 4.3}, "dip_in_reflectance": {"wavelength_nm": 560, "reflectance_percent": 21}, "interband_ε2": {"0.5 eV": 25, "0.75 eV": 15, "1 eV": 11, "1.25 eV": 7.8, "1.5 eV": 6.0, "2 eV": 4.1, "3 eV": 6.5, "5 eV": 5.4}, "colour_CIELAB": {"L*": 55, "a*": 4, "b*": -6, "C*": 7}, "sunlight_absorbed_by_an_opaque_piece_percent": 55, "daylight_through_a_10_nm_film_percent": 63, "width_of_hyperbolic_range_eV": 0.0, "absorption_of_a_small_sphere_in_water_um2_per_um3": {"400 to 700 nm": 18, "700 to 1350 nm": 17}, "mean_interband_ε2_from_800_to_2500_nm": 12}, "structure": {"cell": {"a": 3.82, "c": 20.964}, "sites": [["La", "2a", 0, 0, 0], ["La", "4e", 0, 0, 0.3775], ["Pd", "4d", 0, 0.5, 0.25], ["B", "4e", 0, 0, 0.1883], ["N", "2b", 0, 0, 0.5], ["N", "4e", 0, 0, 0.1211]], "relaxed_in": "r²SCAN", "starting_structure": "a calculated one from the Alexandria database"}, "ground_state": {"method": "r²SCAN", "program": "dft", "energy_above_hull_meV_per_atom": 71, "magnetic_order": "none"}, "notes_on_the_results": {"notes": ["The free electrons' plasma energy is 4.03 eV (4.4 across c and 3.1 along c). The plasmon is given for light polarised across c, where the crystal conducts best. That polarisation's ε₁ first rises through zero at 1.93 eV, but with an ε₂ of 4.0 that is too damped to count as a plasmon. With such a loss a zero counts only if its width is under a fifth of its energy, and this one's width is 1.00 eV. The lowest zero that is sharp, or has little loss, is the plasmon at 11.30 eV. By axis, the lowest plasmons are: none under 8 eV (a zero at 1.93 eV is too damped) across c and 6.14 eV (a zero at 1.59 eV is too damped) along c.", "Up to 8 eV, the mean ε₂ of the transitions between bands has a local peak of 8.0 at 3.4 eV. For light polarised across c, the ε₂ of the transitions between bands is already over 1 at 0.3 eV, the lowest energy that is looked at, so no onset is given. A clear window, in which it stays under 1 just above the plasmon, is looked for only where the plasmon lies under 5 eV.", "At 633 nm, depending on the polarisation, it reflects 26% across c and 24% along c, a contrast of 3 points by the unrounded values.", "Between 0.5 and 5 eV, a small sphere of it in water absorbs with its most prominent peak at 1.72 eV, where its cross-section for each volume is 31 μm² per μm³ and ε is −2.0 + 4.6i for the polarisation that absorbs most. By 5 eV that cross-section has risen further, to 40. The sphere's plasmon needs ε₁ near −3.5 and a small ε₂.", "From 5.72 eV to 6.13 eV, ε₁ is negative for one polarisation and positive for another, and that is the widest of several such stretches. But to count as hyperbolic it has to be larger in size than ε₂ in both, and no such range is 0.05 eV wide. Within that stretch it comes nearest at 5.92 eV, where ε is 3.7 + 5.0i across c and −1.3 + 5.3i along c."]}, "run_times": {"this_property": ["r²SCAN single point with independent-particle optics (10 atoms, 512 k-points, 140 bands, k·p interpolation between the k-points): 1.8 min on 4 vCPUs (AMD EPYC)."]}}